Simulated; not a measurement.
{"formula": "C17H13NO", "space_group": "P-1", "property": "relaxed structure and formation energy", "method": {"name": "r²SCAN+rVV10", "program": "dft", "known_error": "On molecular and organic crystals with hydrogen in our tests, none with a Hubbard U, it put 14 formation energies 0.1 eV per atom below their measured enthalpies, and made volumes 5% too small, on average. Its competing phases and elements may have used any of our builds. Put on one zero, their energies agreed within 0.13 meV per atom in nine of ten, but about one magnetic run in fifty ended in another state."}, "notes": ["The hull is built from a list of measured and predicted phases of these elements, in the same method. Most of those were relaxed by a learned potential and then loosely by DFT, which in a few left the potential's cell as it was.", "The formation energy leaves out zero-point energy, which matters with so much hydrogen.", "The cohesive energy is relative to free atoms, and not to free molecules.", "An organic compound can lie far above the hull and still keep, since its bonds change only over high barriers.", "The groups are judged by their atoms' distances, and leave out bonds to metals.", "A label such as C1 counts that element's sites, in the structure's order.", "The formation energy is relative to graphite, H₂ molecules, O₂ molecules and N₂ molecules.", "Our list of phases has no other structure of this formula, so none was compared.", "In a crystal of molecules, the gap in r²SCAN+rVV10 was typically 35 to 45% narrower than by G₀W₀ in our tests."], "caution": "Some of these results are doubtful; see the notes after them.", "structure": {"cell": {"a": 7.455, "b": 8.826, "c": 9.43, "alpha": 94.23, "beta": 86.3, "gamma": 108.41}, "sites": [["C", "2i", 0.0878, 0.2644, 0.518], ["C", "2i", 0.104, 0.1665, 0.3993], ["C", "2i", 0.1921, 0.4261, 0.5228], ["C", "2i", 0.2217, 0.7037, 0.119], ["C", "2i", 0.2213, 0.2284, 0.2818], ["C", "2i", 0.2286, 0.1215, 0.1558], ["C", "2i", 0.2382, 0.8688, 0.0799], ["C", "2i", 0.2203, 0.3256, 0.9944], ["C", "2i", 0.2502, 0.1735, 0.0174], ["C", "2i", 0.2785, 0.9125, 0.9355], ["C", "2i", 0.2826, 0.0684, 0.9025], ["C", "2i", 0.3138, 0.4882, 0.4083], ["C", "2i", 0.3096, 0.8044, 0.826], ["C", "2i", 0.3295, 0.3904, 0.2889], ["C", "2i", 0.3149, 0.1099, 0.7593], ["C", "2i", 0.3446, 0.8498, 0.6879], ["C", "2i", 0.3459, 0.0026, 0.6549], ["H", "2i", 0.0222, 0.0414, 0.3933], ["H", "2i", 0.0067, 0.7859, 0.3929], ["H", "2i", 0.1138, 0.6136, 0.0585], ["H", "2i", 0.1798, 0.5019, 0.6163], ["H", "2i", 0.1863, 0.692, 0.2321], ["H", "2i", 0.1347, 0.3646, 0.0811], ["H", "2i", 0.3546, 0.6776, 0.0945], ["H", "2i", 0.3054, 0.6854, 0.8512], ["H", "2i", 0.3149, 0.2269, 0.7328], ["H", "2i", 0.4005, 0.6127, 0.412], ["H", "2i", 0.37, 0.7672, 0.6042], ["H", "2i", 0.3671, 0.0355, 0.545], ["H", "2i", 0.4314, 0.4396, 0.2036], ["O", "2i", 0.2736, 0.406, 0.8905], ["N", "2i", 0.2161, 0.9698, 0.1842]], "relaxed_in": "r²SCAN+rVV10", "before_relaxation": {"source": "a measured one from the Crystallography Open Database", "space_group": "P-1", "cell": {"a": 8.446, "b": 8.956, "c": 9.074, "alpha": 91.88, "beta": 92.27, "gamma": 110.48}, "sites": [["C", "2i", 0.0613, 0.2589, 0.4923], ["C", "2i", 0.0801, 0.1657, 0.3755], ["C", "2i", 0.1717, 0.4131, 0.517], ["C", "2i", 0.2066, 0.7097, 0.1285], ["C", "2i", 0.2079, 0.2258, 0.2786], ["C", "2i", 0.2243, 0.1252, 0.1519], ["C", "2i", 0.2316, 0.8767, 0.083], ["C", "2i", 0.2448, 0.3364, 0.9806], ["C", "2i", 0.2582, 0.1812, 0.0121], ["C", "2i", 0.2813, 0.9252, 0.9395], ["C", "2i", 0.2925, 0.0809, 0.9006], ["C", "2i", 0.3014, 0.473, 0.4246], ["C", "2i", 0.317, 0.8236, 0.8335], ["C", "2i", 0.3213, 0.3812, 0.3065], ["C", "2i", 0.3335, 0.1269, 0.7552], ["C", "2i", 0.3592, 0.8736, 0.6959], ["C", "2i", 0.3652, 0.0243, 0.6557], ["H", "2i", 0.006, 0.0609, 0.3612], ["H", "2i", 0.0265, 0.7826, 0.4452], ["H", "2i", 0.1254, 0.6338, 0.0609], ["H", "2i", 0.1585, 0.4762, 0.5956], ["H", "2i", 0.1662, 0.6967, 0.2264], ["H", "2i", 0.1807, 0.3731, 0.0437], ["H", "2i", 0.3124, 0.6922, 0.1272], ["H", "2i", 0.3117, 0.722, 0.8581], ["H", "2i", 0.339, 0.2275, 0.7272], ["H", "2i", 0.377, 0.5769, 0.4417], ["H", "2i", 0.3844, 0.8065, 0.6277], ["H", "2i", 0.3909, 0.0554, 0.5601], ["H", "2i", 0.4105, 0.4232, 0.2454], ["O", "2i", 0.3069, 0.4214, 0.8828], ["N", "2i", 0.2061, 0.9722, 0.1858]]}}, "values": {"formation_energy_eV_per_atom": -0.041, "energy_above_hull_meV_per_atom": 187, "cohesive_energy_eV_per_atom": 5.32, "band_gap_eV": 2.31, "gap_is_direct": true, "least_direct_gap_eV": 2.31, "density_g_per_cm3": 1.4, "volume_Å3_per_atom": 9.17, "magnetic_order": "none", "covalent_groups_of_non_metals_per_formula_unit": {"C17H13NO": 1}, "dimensions_of_bonding": 0, "is_polar": false, "nearest_neighbours_Å": {"C–H": 1.08, "C–O": 1.22, "C–N": 1.32, "C–C": 1.37}, "neighbours": {"C1, C2, C3, C12, C13, C14, C15, C16 and C17": "1 H at 1.08 to 1.09 Å and 2 C at 1.37 to 1.41 Å (C–C–C 120 to 121°)", "C4": "3 H at 1.09 Å and 1 C at 1.49 Å", "C5, C9, C10 and C11": "3 C at 1.40 to 1.47 Å", "C6 and C7": "1 N at 1.32 to 1.36 Å and 2 C at 1.40 to 1.49 Å", "C8": "1 H at 1.11 Å, 1 O at 1.22 Å and 1 C at 1.46 Å (O–C–C 127°)", "H1, H2, H3, H4, H5, H6, H7, H8, H9, H10, H11, H12 and H13": "1 C at 1.08 to 1.11 Å", "O": "1 C at 1.22 Å", "N": "2 C at 1.32 and 1.36 Å (120° apart)"}, "lowest_mixture_of_other_formulas": [{"formula": "C", "share_of_atoms": 0.469}, {"formula": "CH4", "space_group": "I-43m", "share_of_atoms": 0.312, "formation_energy_eV_per_atom": -0.258, "structure_is_from": "the Materials Project"}, {"formula": "NH3·H2O", "space_group": "Pbca", "share_of_atoms": 0.219, "formation_energy_eV_per_atom": -0.675}], "energy_above_that_mixture_meV_per_atom": 187}, "measured": ["Measured at 299 K: a = 8.446 Å, b = 8.956 Å, c = 9.074 Å, α = 91.88°, β = 92.27° and γ = 110.48° (Liu et al., ACS Omega, 2020; COD 4518264). The relaxed volume is 8.6% smaller. In the measured cell, the relaxed fractional coordinates put the farthest atom 0.52 Å from its measured place."], "notes_on_the_results": {"notes": ["DFT reaches this structure both by itself and after a learned potential has taken the relaxation's first steps. No distortion of lower symmetry was looked for, except any that an order of spins or orbitals brings, so the crystal may be unstable against one.", "Its volume ends 9% smaller and its cell's a ends 12% shorter than in the measured structure from which it began. The calculation leaves out thermal and zero-point expansion.", "The strongest bonds, judged by their lengths, form separate C₁₇H₁₃ON groups, and the shortest contact between those is H–H at 2.16 Å. Between atoms other than H it is C–C at 3.27 Å.", "No moments survive from a start with parallel spins.", "The band gap is direct, at the zone-boundary point k = (0.5, 0, 0). The valence bands are as high at the zone-boundary point k = (0.5, 0, 0.5), to within 0.01 eV. Here k is in the reciprocal axes of the conventional cell."]}, "run_times": {"relaxation_and_ground_state": ["The learned potential PET-MAD, first guess at the structure, which DFT may not use (64 atoms): 44 s on 4 vCPUs (AMD EPYC).", "r²SCAN+rVV10 single point, 2 runs (64 atoms, 3×3×3 k-mesh, spin-polarised): 14 to 16 s each on 16 vCPUs (AMD EPYC).", "r²SCAN+rVV10 relaxation, 5 runs (64 atoms): from 15 s (3×3×3 k-mesh, 2 steps) to 50 s (3×3×3 k-mesh, 17 steps) on 16 vCPUs (AMD EPYC), summing to 2.3 min.", "r²SCAN+rVV10 single point with band energies, 3 runs (64 atoms, 3×3×3 k-mesh): from 10 s (bands at 15 k-points) to 24 s (bands at 77 k-points) on 16 vCPUs (AMD EPYC), summing to 50 s.", "Together these used 61 vCPU-minutes."]}}